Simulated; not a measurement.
{"formula": "Ba6Ti2Nb10Si8O51", "space_group": "P1", "property": "spin–orbit splittings at the band edges", "method": {"name": "r²SCAN with spin–orbit coupling", "program": "dft", "known_error": "In our tests on 11 semiconductors with no atom heavier than tellurium, r²SCAN's split-off energies were typically 5% under the measured ones (in Carrier and Wei, arXiv:cond-mat/0403409), while its gaps are usually too narrow, and its spin splittings have had only one test against measurement (Sakano et al., arXiv:1205.3005)."}, "notes": ["The bands, and so the gap, were made self-consistent with spin–orbit coupling, with no atom moved.", "But for a few atoms, the crystal's cell is nearly 2 copies of a smaller one. The smaller cell's bands and phonon branches are folded into this one's zone, so a gap may be direct, or a state or mode lie at Γ, only by that folding.", "Coordinates of k are in the reciprocal axes of the conventional cell.", "The remaining notes are on the crystal's structure and ground state.", "In a wide-gap oxide of Ti, V, Nb, Ta, Mo or W, the gap in r²SCAN is typically 0 to 15% below the measured edge of absorption, by our tests."], "values": {"r²SCAN_gap_without_the_coupling_eV": 3.31, "r²SCAN_gap_with_the_coupling_eV": 3.31, "valence_top_at": "near k = (0.5, 0.46, 0.42)", "conduction_bottom_at": "Γ", "valence_spin_splitting_meV": 1, "valence_spin_splitting_coefficient_α_eV_Å": "under 0.05", "conduction_spin_splitting_meV": 0, "conduction_spin_splitting_coefficient_α_eV_Å": "under 0.05"}, "structure": {"cell": {"a": 8.98, "b": 11.924, "c": 11.933, "alpha": 82.59, "beta": 67.96, "gamma": 67.97}, "sites": [["Ba", "1a", 0, 0, 0], ["Ba", "1a", 0.0003, 0.5022, 0.5029], ["Ba", "1a", 0.4038, 0.1971, 0.1958], ["Ba", "1a", 0.4102, 0.6965, 0.6962], ["Ba", "1a", 0.5889, 0.4032, 0.4017], ["Ba", "1a", 0.5956, 0.8981, 0.8978], ["Ti", "1a", 0.0006, 0.6762, 0.964], ["Ti", "1a", 0.0006, 0.9699, 0.6737], ["Nb", "1a", -0.0006, 0.4421, 0.1917], ["Nb", "1a", 0.2345, 0.7048, 0.4655], ["Nb", "1a", 0.238, 0.4475, 0.7188], ["Nb", "1a", 0.238, 0.1998, 0.9581], ["Nb", "1a", 0.2416, 0.9404, 0.213], ["Nb", "1a", 0.7577, 0.061, 0.3337], ["Nb", "1a", 0.7609, 0.3187, 0.0774], ["Nb", "1a", 0.7627, 0.5662, 0.8374], ["Nb", "1a", 0.7664, 0.8219, 0.5822], ["Nb", "1a", 0.9994, 0.195, 0.4363], ["Si", "1a", 0.3254, 0.012, 0.7151], ["Si", "1a", 0.3253, 0.7188, 0.0083], ["Si", "1a", 0.3301, 0.2181, 0.5129], ["Si", "1a", 0.3292, 0.5171, 0.2152], ["Si", "1a", 0.6703, 0.3839, 0.6781], ["Si", "1a", 0.6707, 0.682, 0.3806], ["Si", "1a", 0.6751, 0.8803, 0.1704], ["Si", "1a", 0.6753, 0.1741, 0.8766], ["O", "1a", -0.0001, 0.5851, 0.0894], ["O", "1a", 0.0004, 0.7436, 0.4754], ["O", "1a", -0.0001, 0.2436, 0.9759], ["O", "1a", 0.0023, 0.3112, 0.3078], ["O", "1a", 0.169, 0.8291, 0.5785], ["O", "1a", 0.1698, 0.5793, 0.8255], ["O", "1a", 0.1748, 0.9562, 0.7428], ["O", "1a", 0.1755, 0.7461, 0.9519], ["O", "1a", 0.1813, 0.0683, 0.3265], ["O", "1a", 0.1817, 0.3315, 0.0663], ["O", "1a", 0.1783, 0.462, 0.245], ["O", "1a", 0.1809, 0.2476, 0.4564], ["O", "1a", 0.2323, 0.0863, 0.0806], ["O", "1a", 0.234, 0.582, 0.5783], ["O", "1a", 0.2752, 0.3159, 0.8151], ["O", "1a", 0.2746, 0.8138, 0.3131], ["O", "1a", 0.2977, 0.8472, 0.0619], ["O", "1a", 0.298, 0.0656, 0.8426], ["O", "1a", 0.3075, 0.344, 0.5662], ["O", "1a", 0.3087, 0.5682, 0.3408], ["O", "1a", 0.3215, 0.617, 0.1107], ["O", "1a", 0.3229, 0.1133, 0.612], ["O", "1a", 0.4883, 0.4393, 0.6561], ["O", "1a", 0.489, 0.6603, 0.4347], ["O", "1a", 0.4927, 0.9326, 0.1487], ["O", "1a", 0.4948, 0.1507, 0.929], ["O", "1a", 0.5081, 0.9008, 0.68], ["O", "1a", 0.5092, 0.683, 0.8973], ["O", "1a", 0.5078, 0.4013, 0.1756], ["O", "1a", 0.5104, 0.1794, 0.3974], ["O", "1a", 0.6783, 0.2746, 0.7728], ["O", "1a", 0.6794, 0.7769, 0.2712], ["O", "1a", 0.698, 0.4971, 0.7182], ["O", "1a", 0.6973, 0.721, 0.4941], ["O", "1a", 0.6982, 0.996, 0.2117], ["O", "1a", 0.6979, 0.2153, 0.9919], ["O", "1a", 0.7244, 0.9512, 0.4508], ["O", "1a", 0.7255, 0.4532, 0.952], ["O", "1a", 0.7678, 0.7001, 0.6962], ["O", "1a", 0.7668, 0.2009, 0.1954], ["O", "1a", 0.8173, 0.3379, 0.5461], ["O", "1a", 0.8179, 0.55, 0.3346], ["O", "1a", 0.8206, 0.1585, 0.4158], ["O", "1a", 0.8198, 0.4208, 0.1569], ["O", "1a", 0.8264, 0.8338, 0.0393], ["O", "1a", 0.8282, 0.0435, 0.83], ["O", "1a", 0.8289, 0.6643, 0.9114], ["O", "1a", 0.8293, 0.9156, 0.6624], ["O", "1a", 1.0008, 0.0939, 0.5804], ["O", "1a", 1.0004, 0.4792, 0.7406], ["O", "1a", 0.9998, 0.9796, 0.2407]], "relaxed_in": "r²SCAN", "starting_structure": "a calculated one from the Materials Project"}, "ground_state": {"method": "r²SCAN", "program": "dft", "energy_above_hull_meV_per_atom": 4, "magnetic_order": "none"}, "notes_on_the_results": {"notes": ["Without the coupling, neither edge is a threefold level that lies clear of the other bands, so no split-off energy is given.", "Spins at the valence edge: the band's two branches lie within 1 meV of each other. Near the zone-boundary point k = (0.5, 0.5, 0.5) they have no splitting that is linear in k, or one with a coefficient under 0.05 eV Å. The fit gives about 0.009, which is too small to be resolved here.", "Spins at the conduction edge: the band's two branches lie within 1 meV of each other. Near Γ they have no splitting that is linear in k, or one with a coefficient under 0.05 eV Å. The fit gives about 0.015, which is too small to be resolved here."]}, "run_times": {"this_property": ["r²SCAN+SOC single point with band energies (77 atoms, 12 k-points, with a search for the band edges over many further k-points): 21 min on 16 vCPUs (Intel Xeon)."]}}